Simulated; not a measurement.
{"formula": "ErSCl", "space_group": "Pmmn", "property": "band gap", "method": {"name": "HSE06, without phonons or spin–orbit coupling", "program": "our DFT code", "known_error": "In our tests on six semiconductors with 4f electrons in the core, HSE06's gap was narrower than the measured one, mostly an edge of absorption, by 0.35 eV on average and by up to 0.6."}, "notes": ["Real 4f levels can lie within the gap, and absorb light below it.", "Coordinates of k are in the reciprocal axes of the conventional cell.", "The remaining notes are on the crystal's structure and ground state.", "Er is calculated as trivalent, with its 4f electrons held in the core, so their moment and levels are left out. Its PAW file is pslibrary's, regenerated with an added f projector that was set by agreement with VASP."], "structure": {"origin_choice": 2, "cell": {"a": 3.926, "b": 5.295, "c": 7.424}, "sites": [["Er", "2a", 0.25, 0.25, 0.153], ["S", "2b", 0.25, 0.75, 0.099], ["Cl", "2b", 0.25, 0.75, 0.6121]], "relaxed_in": "r²SCAN+rVV10", "starting_structure": "a calculated one from the Materials Project"}, "values": {"band_gap_eV": 3.86, "gap_type": "direct", "valence_top_at": "Γ", "conduction_bottom_at": "Γ", "least_direct_gap_eV": 3.86}, "ground_state": {"method": "r²SCAN+rVV10", "program": "our DFT code", "energy_above_hull_meV_per_atom": 0, "band_gap_eV": 3.23, "magnetic_order_without_4f_moments": "none"}, "repeats": [{"of": "relaxation and ground state", "report": ["VASP relaxed ErSCl again in r²SCAN+rVV10, from our DFT code's structure but with its own starting spins, with VASP's own PAW files and energies of the elements. Our DFT code's values are in brackets.", "It has space group Pmmn, with a = 3.927 Å (3.926 Å), b = 5.293 Å (5.295 Å), c = 7.426 Å (7.424 Å), and no atom shifted by more than 0.003 Å within the cell.", "Formation energy: −2.543 eV per atom (−2.550).", "Volume: 25.73 Å³ per atom (25.73).", "Gap in HSE06: 3.84 eV (3.86).", "Gap in r²SCAN+rVV10: 3.25 eV (3.23).", "For the gap, VASP ran HSE06 on a coarse k-mesh. Its gap is corrected by the change in our DFT code's from that mesh to the ground state's, which is under 0.01 eV.", "VASP holds the 4f electrons of Er in the core too. The f projector that our DFT code uses there was set by agreement with VASP, so this repeat isn't wholly independent."], "run_times": {"this_calculation": ["The learned potential PET-OMat, finite-difference Hessian to precondition DFT's relaxation, 2 runs (6 atoms): 14 to 15 s each on 4 vCPUs (AMD EPYC).", "Our DFT code, HSE06 single point with band energies (6 atoms, 16 k-points, bands at 2 k-points): 16 s on 16 vCPUs (AMD EPYC)."]}}], "notes_on_the_results": {"notes": ["The valence bands are as high at the zone-boundary point k = (0, 0, 0.5), to within 0.01 eV."]}, "run_times": {"this_property": ["Our DFT code, HSE06 single point with band energies (6 atoms, 32 k-points, bands at 1 k-point): 16 s on 16 vCPUs (AMD EPYC)."]}}